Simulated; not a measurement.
{"formula": "La2Cu3AuAl4", "space_group": "P-4m2", "property": "relaxed structure and formation energy", "method": {"name": "r²SCAN", "program": "dft", "known_error": "On alloys and other crystals with few anions or none in our tests, it missed measured formation enthalpies by 0.05 eV per atom and volumes by 1.5% on average. Its competing phases and elements may have used any of our builds. Put on one zero, their energies agreed within 0.13 meV per atom in nine of ten, but about one magnetic run in fifty ended in another state."}, "notes": ["A learned potential took the relaxation's first steps, and DFT finished it. No distortion of lower symmetry was looked for, except any that an order of spins or orbitals brings, so the crystal may be unstable against one.", "The values with spin–orbit coupling rest on a further run, with no atom moved. All the others leave it out.", "The hull is built from a list of measured and predicted phases of these elements, in the same method. Most of those were relaxed by a learned potential and then loosely by DFT, which in a few left the potential's cell as it was.", "In our tests the cohesive energies of 22 transition metals missed by 0.4 eV per atom on average, and a compound carries its elements' errors in proportion.", "The states at the Fermi level are averaged over about 0.1 eV.", "A label such as Cu1 counts that element's sites, in the structure's order.", "The formation energy is relative to double hcp La, fcc Cu, fcc Au and fcc Al.", "Our list of phases has no other structure of this formula, so none was compared."], "structure": {"cell": {"a": 4.317, "c": 10.308}, "sites": [["La", "2g", 0, 0.5, 0.2518], ["Cu", "1a", 0, 0, 0], ["Cu", "2g", 0, 0.5, 0.6262], ["Au", "1b", 0.5, 0.5, 0], ["Al", "1c", 0.5, 0.5, 0.5], ["Al", "1d", 0, 0, 0.5], ["Al", "2g", 0, 0.5, 0.8674]], "relaxed_in": "r²SCAN", "before_relaxation": {"source": "a calculated one from the Alexandria database", "space_group": "P-4m2", "cell": {"a": 4.343, "c": 10.316}, "sites": [["La", "2g", 0, 0.5, 0.2505], ["Cu", "1a", 0, 0, 0], ["Cu", "2g", 0, 0.5, 0.626], ["Au", "1b", 0.5, 0.5, 0], ["Al", "1c", 0.5, 0.5, 0.5], ["Al", "1d", 0, 0, 0.5], ["Al", "2g", 0, 0.5, 0.8655]]}}, "values": {"formation_energy_eV_per_atom": -0.507, "energy_above_hull_meV_per_atom": 48, "cohesive_energy_eV_per_atom": 4.24, "band_gap_eV": 0.0, "states_at_fermi_level_per_eV_per_atom": 0.64, "unenhanced_sommerfeld_coefficient_mJ_per_K2_per_mol_of_atoms": 1.51, "density_g_per_cm3": 6.69, "volume_Å3_per_atom": 19.21, "magnetic_order": "none", "formation_energy_with_spin_orbit_eV_per_atom": -0.517, "band_gap_with_spin_orbit_eV": 0.0, "states_at_fermi_level_with_spin_orbit_per_eV_per_atom": 0.63, "dimensions_of_bonding": 3, "is_polar": false, "nearest_neighbours_Å": {"Cu–Al": 2.49, "Au–Al": 2.56, "La–Al": 3.29}, "neighbours": {"La": "8 Al (4 at 3.29 and 4 at 3.35 Å), 6 Cu (4 at 3.30 and 2 at 3.38 Å) and 2 Au at 3.38 Å", "Cu1": "4 Al at 2.56 Å, 4 Au at 3.05 Å and 4 La at 3.38 Å [distorted cuboctahedron]", "Cu2": "5 Al (1 at 2.49 and 4 at 2.52 Å) and 4 La at 3.30 Å", "Au": "4 Al at 2.56 Å, 4 Cu at 3.05 Å and 4 La at 3.38 Å [distorted cuboctahedron]", "Al1 and Al2": "4 Cu at 2.52 Å, 4 Al at 3.05 Å and 4 La at 3.35 Å", "Al3": "3 Cu (1 at 2.49 and 2 at 2.56 Å), 2 Au at 2.56 Å and 4 La at 3.29 Å"}, "lowest_mixture_of_other_formulas": [{"formula": "La2Cu5Al5", "space_group": "Pmmm", "share_of_atoms": 0.4, "formation_energy_eV_per_atom": -0.451, "structure_is_from": "Alexandria"}, {"formula": "LaAuAl", "space_group": "Imm2", "share_of_atoms": 0.3, "formation_energy_eV_per_atom": -0.818, "structure_is_from": "OQMD"}, {"formula": "LaCu6Al5", "space_group": "Fddd", "share_of_atoms": 0.2, "formation_energy_eV_per_atom": -0.406, "structure_is_by_analogy": true}, {"formula": "LaCu2Al3", "space_group": "P6/mmm", "share_of_atoms": 0.1, "formation_energy_eV_per_atom": -0.484, "structure_is_by_analogy": true}], "energy_above_that_mixture_meV_per_atom": 48}, "notes_on_the_results": {"notes": ["No lower state came from starting with parallel or opposed spins."]}, "run_times": {"relaxation_and_ground_state": ["The learned potential PET-MAD, first guess at the structure, which DFT may not use (10 atoms): 8 s on 4 vCPUs (AMD EPYC).", "r²SCAN single point, 8 runs (10 atoms): from 10 s (196 k-points, light settings) to 36 s (192 k-points, spin-polarised, light settings) on 4 vCPUs (AMD EPYC), summing to 2.8 min.", "r²SCAN single point, 4 runs (20 atoms, spin-polarised, light settings): from 16 s to 25 s (both of those: 96 k-points) on 16 vCPUs (AMD EPYC), summing to 80 s.", "r²SCAN relaxation (10 atoms, 196 k-points, 5 steps): 21 s on 4 vCPUs (AMD EPYC).", "r²SCAN relaxation (10 atoms, 486 k-points, 4 steps): 15 s on 16 vCPUs (AMD EPYC).", "r²SCAN single point with band energies (10 atoms, 256 k-points, bands at 126 k-points): 15 s on 16 vCPUs (AMD EPYC).", "r²SCAN single point with density of states (10 atoms, 147 k-points, 1,176-point k-mesh for the density of states): 11 s on 16 vCPUs (AMD EPYC).", "r²SCAN+SOC single point with density of states (10 atoms, 147 k-points, 1,176-point k-mesh for the density of states): 35 s on 16 vCPUs (AMD EPYC).", "Together these used 55 vCPU-minutes."]}}